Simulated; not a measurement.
{"formula": "La12AgIn3", "space_group": "P4/mmm", "property": "Bader charges", "method": {"name": "r²SCAN, with Bader's analysis of the density", "program": "our DFT code", "known_error": "In our tests on over 100 crystals, our DFT code's and VASP's mean charges of an element differed by 0.01 e in the median, and by about 0.3 e at most, in perchlorates, where our DFT code's match a calculation with all the electrons."}, "notes": ["Sites are numbered by element in the order of the structure's list, and are given only where an element's atoms differ by 0.05 e or more.", "A Bader charge is not an oxidation state: in a salt it's usually smaller, and in an alloy it also counts how the atoms share the space.", "Our own script averages the atoms' charges, and gives any maximum of the density on a bond between two like atoms of a non-metal or metalloid to those atoms.", "Electrons between the atoms, as in an electride, count as an atom's unless the density has a maximum there."], "caution": "The crystal's structure or ground state is in some doubt; see the notes after the results.", "structure": {"cell": {"a": 5.086, "c": 20.014}, "sites": [["La", "1a", 0, 0, 0], ["La", "1b", 0, 0, 0.5], ["La", "2g", 0, 0, 0.2441], ["La", "4i", 0, 0.5, 0.1212], ["La", "4i", 0, 0.5, 0.3733], ["Ag", "1c", 0.5, 0.5, 0], ["In", "1d", 0.5, 0.5, 0.5], ["In", "2h", 0.5, 0.5, 0.246]], "relaxed_in": "r²SCAN", "starting_structure": "a calculated one from the Alexandria database"}, "values": {"mean_charges_e": {"La": 0.56, "Ag": -1.53, "In": -1.72}, "charges_of_unlike_sites_e": {"La1": 0.44, "La2": 0.56, "La3": 0.57, "La4": 0.55, "La5": 0.59}, "mean_basin_volumes_Å3": {"La": 30.0, "Ag": 35.1, "In": 40.8}}, "ground_state": {"method": "r²SCAN", "program": "our DFT code", "energy_above_hull_meV_per_atom": 38, "magnetic_order": "ferrimagnetic", "kind_of_order_is_decided_in_this_method": false}, "notes_on_the_results": {"notes": ["The remaining notes are on the crystal's structure and ground state.", "The magnetic order is undecided, since the lowest states are too close to rank with confidence. DFT often gives a metal weak moments that the real one lacks, so this one's may not be real."]}, "run_times": {"this_property": ["Our DFT code, r²SCAN single point with Bader charges (16 atoms, 484 k-points, spin-polarised): 97 s on 16 vCPUs (AMD EPYC)."]}}